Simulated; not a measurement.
{"formula": "K4CaU3O12", "space_group": "Im-3m", "property": "electric field gradients and quadrupole couplings", "method": {"name": "r²SCAN", "program": "dft", "known_error": "In our tests on 74 crystals, 83 quadrupole couplings of various elements lay typically 10% from the measured ones, and within 25% four times in five, though small ones can be far off."}, "notes": ["The gradients are for atoms at rest. Vzz is the tensor's principal value of largest size. A coupling is the size of eQVzz/h, for the isotope's tabulated quadrupole moment Q (Stone, IAEA, INDC(NDS)-0833, 2021). A site's number counts its element's sites in the structure's order. The gradients are calculated with harder PAW data than usual, which can change the gradients at elements other than U by about a tenth.", "Spin–orbit coupling is left out, which can move the gradients at and beside U. In our tests it moved some heavy elements' by next to nothing, and Bi's in Bi₂Se₃ by over half.", "The remaining notes are on the crystal's structure and ground state.", "Where empty 5f levels set the gap, that in r²SCAN can be far narrower than a hybrid functional's, and we haven't tested it against measurement.", "With spin–orbit coupling a gap in r²SCAN is usually too narrow, so it needn't be nearer the real one than the gap without."], "structure": {"cell": {"a": 8.602}, "sites": [["K", "8c", 0.25, 0.25, 0.25], ["Ca", "2a", 0, 0, 0], ["U", "6b", 0, 0.5, 0.5], ["O", "12d", 0.25, 0, 0.5], ["O", "12e", 0.2734, 0, 0]], "relaxed_in": "r²SCAN", "starting_structure": "a measured one from the Crystallography Open Database"}, "values": {"sites": {"K": {"Vzz_1e21_V_per_m2": 0.36, "asymmetry": 0.0, "isotope": "39K", "quadrupole_coupling_size_MHz": 0.521, "highest_NQR_line_MHz": 0.261}, "Ca": {"Vzz_1e21_V_per_m2": 0.0}, "U": {"Vzz_1e21_V_per_m2": 33.2, "asymmetry": 0.0, "Vzz_axis": "along ⟨100⟩ (towards a neighbouring O)"}, "O1": {"Vzz_1e21_V_per_m2": 2.14, "asymmetry": 0.0, "isotope": "17O", "quadrupole_coupling_size_MHz": 1.33, "highest_NQR_line_MHz": 0.398}, "O2": {"Vzz_1e21_V_per_m2": 1.47, "asymmetry": 0.0, "isotope": "17O", "quadrupole_coupling_size_MHz": 0.912, "highest_NQR_line_MHz": 0.274}}}, "ground_state": {"method": "r²SCAN", "program": "dft", "energy_above_hull_meV_per_atom": 0, "magnetic_order": "none"}, "notes_on_the_results": {"notes": ["Among the atoms of U, Vzz lies along 3 different directions."]}, "run_times": {"this_property": ["r²SCAN single point with electric field gradients (20 atoms, 5×5×5 k-mesh, 800 eV cutoff): 54 s on 4 vCPUs (AMD EPYC)."]}}